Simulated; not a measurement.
{"formula": "Tl3Pb2US6", "space_group": "C2/m", "property": "Bader charges", "method": {"name": "r²SCAN+rVV10, with Bader's analysis of the density", "program": "our DFT code", "known_error": "In our tests on over 100 crystals, our DFT code's and VASP's mean charges of an element differed by 0.01 e in the median, and by about 0.3 e at most, in perchlorates, where our DFT code's match a calculation with all the electrons."}, "notes": ["A Bader charge is not an oxidation state: in a salt it's usually smaller, and in an alloy it also counts how the atoms share the space.", "Our own script averages the atoms' charges, and gives any maximum of the density on a bond between two like atoms of a non-metal or metalloid to those atoms.", "The values leave out spin–orbit coupling.", "The remaining notes are on the crystal's structure and ground state.", "A partly filled 5f shell has several states in r²SCAN, and a calculation can end in one that is up to 0.1 eV per atom above the lowest, with another gap and another ranking of the magnetic orders.", "The ground state's moments on uranium are the spins alone, without the orbital moments that spin–orbit coupling brings. The real moments on uranium, and their order, may be quite different, or they may vanish.", "r²SCAN puts the filled 5f levels of uranium too high and the empty ones too low, so the real gap may be much wider than r²SCAN's.", "With spin–orbit coupling a gap in r²SCAN+rVV10 is usually too narrow, so it needn't be nearer the real one than the gap without.", "r²SCAN+rVV10 can choose the wrong magnetic order, or give one to a crystal that really has none."], "structure": {"cell": {"a": 7.268, "b": 12.421, "c": 7.608, "beta": 107.89}, "sites": [["Tl", "2a", 0, 0, 0], ["Tl", "4g", 0, 0.328, 0], ["Pb", "4h", 0, 0.166, 0.5], ["U", "2d", 0, 0.5, 0.5], ["S", "4i", 0.2751, 0, 0.7179], ["S", "8j", 0.2175, 0.3498, 0.7047]], "relaxed_in": "r²SCAN+rVV10", "starting_structure": "a calculated one from the Alexandria database"}, "values": {"mean_charges_e": {"Tl": 0.61, "Pb": 1.07, "U": 2.13, "S": -1.02}, "mean_basin_volumes_Å3": {"Tl": 30.2, "Pb": 24.5, "U": 18.6, "S": 28.1}}, "ground_state": {"method": "r²SCAN+rVV10", "program": "our DFT code", "energy_above_hull_meV_per_atom": 0, "magnetic_order": "antiferromagnetic"}, "run_times": {"this_property": ["Our DFT code, r²SCAN+rVV10 single point with Bader charges (24 atoms, 60 k-points, spin-polarised): 2.5 min on 16 vCPUs (Intel Xeon)."]}}